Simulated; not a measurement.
{"formula": "CdCr2O4", "space_group": "Fd-3m", "property": "the optical frequencies, with the atoms that move in each", "method": {"name": "lattice dynamics at Γ, starting from the crystal as relaxed in r²SCAN0", "program": "our DFT code", "run_in": "r²SCAN0", "as_run": ["Our DFT code calculated the vibrations at Γ from displacements in r²SCAN0, for the relaxed crystal, in its magnetic order. The force constants come from a coarser k-mesh than usual, on which soft polar vibrations come out too soft."], "in_general": "The harmonic frequencies at the zone centre of the primitive cell are calculated in the ground state's own method and magnetic order, for a metal or an insulator. They leave out the longitudinal shift, anharmonicity and the rest of the zone, so they can't show that a crystal is stable. Against 15 or more crystals' measurements, r²SCAN's and HSE06's highest frequency was typically 2 or 3% off, more if soft. Our DFT code gives the force constants, or VASP the forces on displaced atoms, from which our own scripts take them. The scripts impose the crystal's symmetry and the acoustic sum rule, and find the modes."}, "notes": ["Our DFT code calculated the vibrations at Γ from displacements in r²SCAN0, for the relaxed crystal, in its magnetic order. The force constants come from a coarser k-mesh than usual, on which soft polar vibrations come out too soft."], "structure": {"origin_choice": 2, "cell": {"a": 8.567}, "sites": [["Cd", "8a", 0.125, 0.125, 0.125], ["Cr", "16d", 0.5, 0.5, 0.5], ["O", "32e", 0.2685, 0.2685, 0.2685]], "relaxed_in": "r²SCAN0", "starting_structure": "a measured one from the Crystallography Open Database"}, "values": {"lowest_optical_vibration_at_Γ_in_cm⁻¹": 139, "highest_vibration_at_Γ_without_the_longitudinal_shift_in_cm⁻¹": 731}, "notes_on_the_results": {"notes": ["Optical vibrations at Γ in cm⁻¹, each with the element that has the largest share of its kinetic energy: 139 (×3, 97% Cd), 162 (×3, 53% Cd), 212 (×3, 75% Cr), 329 (×2, 100% Cr), 386 (×3, 85% Cr), 414 (×3, 100% O), 436 (×3, 75% O), 461 (×2, 100% O), 472 (×3, 67% O), 489 (×2, 100% O), 490 (100% Cr), 516 (×3, 98% O), 623 (×3, 84% O), 627 (×3, 99% O), 696 (100% O), 731 (100% O). In a polar crystal these are the transverse frequencies.", "Each element's frequency in cm⁻¹, if one of its atoms moved in every primitive cell, all in step, with the other atoms held, as a root mean square over sites and directions: Cd 167, Cr 353 and O 514. The root mean square of all the frequencies at Γ, with the three acoustic ones as zero, is 436 cm⁻¹."]}, "run_times": {"this_calculation": ["Our DFT code, r²SCAN0 finite-difference Γ-point phonons with their ground state (14 atoms, 3×3×3 k-mesh, spin-polarised): 2.8 min on 16 vCPUs (AMD EPYC)."]}}